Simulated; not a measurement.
{"material": "amorphous SiO₂/largely crystalline HfO₂ with an oxide layer of 50% Tm and 50% Y", "family": "dipole layers between amorphous silica and largely crystalline hafnia", "design": {"dopant": "Y", "codopant": "Tm", "share": 50}, "added_cations_1e14_per_cm2": {"Tm": 3.63, "Y": 3.63}, "method": "Learned potentials made this structure. NEP89 quenched the two films, and PET-MAD relaxed them, and then, with every mass set to 25 u, melted the middle of the stack at 5000 K, held it at 3200 K for 4.5 ps, cooled it to 1400 K in 9 ps and then to 100 K, and relaxed it. r²SCAN in our DFT code at 500 eV (PAW, Γ point, dipole correction) then relaxed it for up to 12 steps, towards 0.12 eV/Å. Atoms tagged 0 stayed where the potentials put them, and those tagged 2 moved as one body. The undoped stacks' and crystalline oxides' values were calculated beforehand in our DFT code, with the same PAW files. A threshold shift is the vacuum step of a blank, which is the same stack with a layer of HfO₂, less this stack's. The learned potential is poor for open 4f shells, so it melted Lu in place of Tm, and only the DFT relaxation tells the two apart. There Tm is trivalent, with its 4f electrons held in the core, so their levels are left out of the gap.", "check_against_measurements": "This method missed its check: for six elements, differences between mean shifts were 0.32 V off, where 0.25 was allowed and predicting no change gives 0.44. That supports a large change's direction, and not its size. The other quantities are unchecked. No measured shift was compared for Tm. Measured with Y alone, in other stacks: −0.14 V for 0.1 nm of its oxide, and −0.22 V for 0.7 nm (Zheng et al., IEEE Transactions on Electron Devices, 2022).", "limits": "There is no silicon channel, gate metal or fixed charge, and the layer was put at the interface by hand. The potentials have no explicit long-range electrostatics. PET-MAD's energies favour large dipoles more than r²SCAN's do, so it probably exaggerates differences between layers. The slab's free faces can set its gap. The melt's height is fixed by an assumed volume for each oxide, which the added thickness mostly repeats.", "note": "This is one small glass. Its step scatters from glass to glass by 0.6 to 1.2 V, depending on the layer, so only the mean of many is a prediction. A state's shares are as our DFT code divides it among the atoms, and another division would give other shares.", "caution": "Some of these results are doubtful; see the notes after them.", "zero_of_the_shifts": "The blank only adds HfO₂ to HfO₂, which should shift nothing, yet its vacuum step lies 0.26 ± 0.05 V from that of the stack with no layer, for an unknown cause. So the zero of these shifts is unsure by about that much, and those from the blank were mostly more negative than the measured ones.", "threshold_shift_of_all_cells_V": {"mean": -0.305, "standard_error": 0.077, "cells": 127, "mean_from_the_stack_with_no_layer": -0.043}, "r2SCAN": {"vacuum_step_hafnia_less_silica_eV": -1.487, "slab_gap_eV": 4.519, "highest_filled_state_shares": {"O": 0.94, "Si": 0.03, "Hf": 0.0, "Tm": 0.03, "Y": 0.0}, "lowest_empty_state_shares": {"O": 0.4, "Si": 0.0, "Hf": 0.6, "Tm": 0.0, "Y": 0.0}, "threshold_shift_V": 0.104, "largest_force_left_eV_per_angstrom": 0.065, "dopants": {"Tm": {"effective_coordination_number": 5.29, "oxygen_bond_angstrom": 2.2, "share_of_its_oxygens_on_Si": 0.52, "share_of_its_oxygens_on_Hf": 0.62}, "Y": {"effective_coordination_number": 6.09, "oxygen_bond_angstrom": 2.293, "share_of_its_oxygens_on_Si": 0.42, "share_of_its_oxygens_on_Hf": 0.71}}, "Si_O_Si_bridges": 40, "oxygens_on_one_Si": 16, "O_O_bonds": 0}, "structure_from_the_learned_potentials": {"cell_angstrom": [10.5, 10.5, 29.0], "elements": "O O O O O O O O Si O Si O O O Si O Si O O Si O Si O O Si Si Si O O O Si O O O Si O Si O O O Si O O O O O O O O Si Si Si Si O Si O O O O Si O O Si O Si O Si O O O Si Si Hf O O Hf Hf O O O O Hf O O O O O Hf O Hf O O O O Hf O O Hf O Hf O Hf O O O O O O Hf O O O O Hf Hf Hf O Hf O O Hf O O O Hf O Hf O O O Hf Hf O O Hf O Hf O O O Hf O Hf O O O O Tm O O Y O Y O O Tm O Y Tm Y Tm O O O", "tags": "00101010110110110010100000011110010101010110100010100010111100111010101121212222121221211112112121121212221122221211212211212212212211211112121111111111111111111111", "positions_angstrom": [[5.346, 7.885, 5.565], [6.791, 5.822, 5.966], [8.166, 9.01, 13.996], [0.037, 2.566, 6.781], [7.148, 2.863, 13.973], [3.437, 4.273, 8.2], [6.445, 5.196, 12.825], [1.665, 0.792, 5.813], [6.544, 9.318, 14.157], [8.232, 10.364, 10.483], [1.586, 2.216, 6.575], [7.292, 4.786, 10.044], [4.001, 6.95, 16.857], [2.336, 8.826, 7.312], [7.048, 10.334, 9.422], [1.696, 3.538, 9.91], [7.77, 0.373, 6.414], [4.191, 5.452, 5.942], [3.994, 2.376, 10.058], [1.474, 7.513, 7.788], [3.536, 0.504, 11.907], [8.383, 5.905, 6.235], [7.542, 0.557, 8.009], [5.347, 9.317, 7.762], [9.937, 8.491, 6.025], [5.214, 8.133, 8.876], [2.143, 9.734, 5.95], [1.592, 2.382, 14.702], [6.943, 5.005, 15.558], [3.936, 8.4, 9.82], [0.637, 1.06, 14.629], [5.153, 6.782, 7.961], [8.458, 3.424, 8.101], [9.761, 1.628, 14.096], [2.932, 2.97, 9.015], [3.336, 8.876, 13.601], [5.375, 6.476, 6.364], [0.522, 7.353, 13.191], [8.534, 5.994, 7.86], [4.408, 9.386, 17.75], [9.028, 3.075, 6.603], [8.826, 4.86, 13.974], [9.958, 4.908, 9.748], [8.937, 9.77, 6.115], [10.178, 2.976, 11.601], [9.098, 7.178, 5.489], [3.725, 9.862, 5.51], [1.899, 6.135, 7.008], [5.647, 0.472, 9.997], [8.52, 4.809, 8.971], [5.899, 1.859, 13.766], [2.922, 4.879, 6.769], [5.168, 9.394, 6.133], [10.449, 7.977, 7.48], [1.66, 6.329, 12.764], [0.84, 8.941, 5.246], [6.649, 8.648, 9.586], [1.88, 9.206, 11.314], [2.737, 5.954, 13.949], [2.559, 9.925, 12.631], [6.382, 10.398, 5.7], [2.355, 1.893, 7.962], [2.534, 7.995, 10.482], [5.52, 6.57, 11.005], [4.694, 1.273, 11.021], [8.192, 1.866, 5.906], [7.245, 4.454, 14.055], [2.261, 3.598, 5.978], [1.585, 7.332, 9.38], [8.988, 4.465, 5.751], [0.426, 4.066, 10.74], [6.91, 5.81, 11.261], [3.978, 2.365, 23.328], [6.756, 7.566, 20.092], [2.689, 4.118, 23.698], [5.533, 7.65, 18.211], [1.313, 4.117, 22.229], [0.19, 9.367, 21.932], [7.97, 5.86, 21.738], [7.965, 9.362, 21.737], [9.202, 5.063, 17.794], [3.975, 9.365, 23.329], [6.799, 4.114, 20.113], [5.444, 5.866, 21.931], [5.129, 7.615, 23.75], [6.649, 5.968, 18.04], [2.717, 9.365, 21.746], [3.25, 2.298, 15.957], [0.368, 0.19, 15.989], [2.356, 5.838, 16.026], [6.921, 2.496, 17.988], [7.935, 7.614, 23.69], [7.22, 0.61, 19.986], [8.192, 6.724, 11.508], [1.312, 7.618, 22.23], [4.109, 7.568, 19.633], [2.684, 0.615, 23.7], [3.064, 9.44, 19.608], [1.6, 0.619, 19.959], [3.98, 5.865, 23.326], [1.723, 7.87, 15.86], [6.564, 4.117, 22.224], [9.376, 4.162, 20.023], [10.375, 7.618, 23.754], [5.131, 4.116, 23.751], [2.687, 7.618, 23.702], [9.758, 2.128, 18.538], [1.606, 4.154, 20.085], [9.223, 9.365, 23.321], [2.72, 5.869, 21.745], [0.193, 2.368, 21.932], [5.439, 9.367, 21.934], [4.402, 2.163, 17.62], [9.225, 2.366, 23.322], [0.631, 0.638, 18.081], [9.046, 5.64, 15.932], [5.126, 0.616, 23.753], [8.046, 2.531, 19.619], [7.933, 0.618, 23.686], [10.374, 0.616, 23.75], [3.528, 8.914, 15.917], [9.728, 9.806, 18.595], [7.936, 4.119, 23.699], [6.915, 9.175, 18.061], [6.556, 0.617, 22.221], [7.967, 2.374, 21.738], [8.141, 9.146, 19.628], [0.196, 5.868, 21.937], [10.378, 4.115, 23.752], [9.235, 7.386, 19.499], [1.31, 0.617, 22.228], [9.225, 5.864, 23.324], [1.514, 5.753, 18.018], [1.59, 7.666, 20.064], [6.559, 7.617, 22.22], [1.86, 9.472, 17.992], [2.836, 5.922, 19.658], [1.021, 5.001, 12.057], [6.307, 0.407, 14.368], [2.718, 2.363, 21.747], [8.02, 5.757, 19.586], [5.441, 2.367, 21.933], [0.27, 3.949, 18.562], [9.458, 7.496, 16.266], [3.604, 4.327, 16.243], [0.446, 4.998, 15.578], [5.636, 1.896, 12.168], [10.444, 3.533, 13.581], [1.679, 2.485, 17.748], [4.318, 0.509, 19.811], [4.704, 7.086, 12.952], [5.543, 8.472, 15.14], [3.21, 2.446, 19.538], [1.265, 10.445, 13.536], [4.668, 2.443, 14.596], [5.769, 0.598, 18.237], [4.136, 4.538, 19.119], [10.357, 8.705, 14.709], [5.546, 4.151, 17.468], [0.376, 7.827, 18.138], [7.962, 8.736, 11.725], [2.782, 6.86, 11.64], [6.058, 8.837, 12.652], [3.177, 0.312, 15.767]]}, "structure_after_r2SCAN": {"cell_angstrom": [10.5, 10.5, 29.0], "elements": "O O O O O O O O Si O Si O O O Si O Si O O Si O Si O O Si Si Si O O O Si O O O Si O Si O O O Si O O O O O O O O Si Si Si Si O Si O O O O Si O O Si O Si O Si O O O Si Si Hf O O Hf Hf O O O O Hf O O O O O Hf O Hf O O O O Hf O O Hf O Hf O Hf O O O O O O Hf O O O O Hf Hf Hf O Hf O O Hf O O O Hf O Hf O O O Hf Hf O O Hf O Hf O O O Hf O Hf O O O O Tm O O Y O Y O O Tm O Y Tm Y Tm O O O", "tags": "00101010110110110010100000011110010101010110100010100010111100111010101121212222121221211112112121121212221122221211212211212212212211211112121111111111111111111111", "positions_angstrom": [[5.346, 7.885, 5.565], [6.791, 5.822, 5.966], [8.315, 8.986, 13.897], [0.037, 2.566, 6.781], [7.43, 2.914, 13.692], [3.437, 4.273, 8.2], [6.49, 5.249, 12.707], [1.665, 0.792, 5.813], [6.702, 9.332, 14.044], [8.207, 10.43, 10.466], [1.586, 2.216, 6.575], [7.247, 4.735, 9.977], [4.166, 6.978, 16.729], [2.336, 8.826, 7.312], [7.033, 10.338, 9.399], [1.683, 3.524, 9.881], [7.77, 0.373, 6.414], [4.191, 5.452, 5.942], [4.016, 2.418, 10.05], [1.474, 7.513, 7.788], [3.641, 0.565, 11.904], [8.383, 5.905, 6.235], [7.542, 0.557, 8.009], [5.347, 9.317, 7.762], [9.937, 8.491, 6.025], [5.214, 8.133, 8.876], [2.143, 9.734, 5.95], [1.782, 2.404, 14.565], [7.063, 4.97, 15.378], [3.938, 8.46, 9.785], [0.824, 1.084, 14.551], [5.153, 6.782, 7.961], [8.458, 3.424, 8.101], [9.906, 1.631, 14.128], [2.932, 2.97, 9.015], [3.445, 8.885, 13.502], [5.375, 6.476, 6.364], [0.6, 7.388, 13.059], [8.534, 5.994, 7.86], [4.754, 9.426, 17.555], [9.028, 3.075, 6.603], [8.946, 5.009, 13.809], [9.948, 4.913, 9.75], [8.937, 9.77, 6.115], [10.203, 2.97, 11.589], [9.098, 7.178, 5.489], [3.725, 9.862, 5.51], [1.899, 6.135, 7.008], [5.61, 0.454, 9.908], [8.52, 4.809, 8.971], [6.164, 1.901, 13.582], [2.922, 4.879, 6.769], [5.168, 9.394, 6.133], [10.449, 7.977, 7.48], [1.724, 6.336, 12.657], [0.84, 8.941, 5.246], [6.675, 8.654, 9.557], [1.94, 9.277, 11.247], [2.839, 5.962, 13.8], [2.668, 9.955, 12.556], [6.382, 10.398, 5.7], [2.355, 1.893, 7.962], [2.547, 8.038, 10.431], [5.522, 6.604, 10.869], [4.757, 1.307, 10.958], [8.192, 1.866, 5.906], [7.394, 4.509, 13.859], [2.261, 3.598, 5.978], [1.565, 7.354, 9.379], [8.988, 4.465, 5.751], [0.428, 4.058, 10.712], [6.9, 5.823, 11.13], [4.365, 2.382, 23.072], [7.101, 7.576, 19.825], [3.076, 4.135, 23.442], [5.87, 7.68, 17.946], [1.7, 4.134, 21.972], [0.577, 9.384, 21.676], [8.357, 5.877, 21.482], [8.352, 9.379, 21.481], [9.448, 4.985, 17.599], [4.362, 9.382, 23.073], [7.147, 4.14, 19.845], [5.83, 5.883, 21.674], [5.516, 7.632, 23.493], [7.015, 6.022, 17.729], [3.104, 9.382, 21.49], [3.507, 2.347, 15.752], [0.624, 0.168, 15.886], [2.538, 5.848, 15.855], [7.274, 2.531, 17.724], [8.322, 7.63, 23.434], [7.582, 0.631, 19.719], [8.212, 6.696, 11.317], [1.699, 7.635, 21.974], [4.486, 7.594, 19.414], [3.071, 0.632, 23.444], [3.463, 9.47, 19.374], [1.989, 0.619, 19.728], [4.367, 5.882, 23.07], [1.863, 7.868, 15.725], [6.951, 4.133, 21.967], [9.743, 4.18, 19.827], [10.762, 7.634, 23.497], [5.518, 4.132, 23.495], [3.074, 7.635, 23.446], [10.105, 2.128, 18.33], [1.981, 4.168, 19.847], [9.61, 9.382, 23.065], [3.107, 5.886, 21.489], [0.58, 2.384, 21.676], [5.826, 9.384, 21.677], [4.73, 2.195, 17.369], [9.612, 2.383, 23.066], [0.986, 0.662, 17.907], [9.164, 5.692, 15.808], [5.513, 0.633, 23.497], [8.392, 2.552, 19.359], [8.32, 0.635, 23.43], [10.76, 0.633, 23.494], [3.651, 8.965, 15.847], [10.116, 9.818, 18.448], [8.323, 4.135, 23.443], [7.276, 9.186, 17.794], [6.943, 0.634, 21.965], [8.354, 2.391, 21.482], [8.482, 9.154, 19.375], [0.583, 5.885, 21.681], [10.765, 4.131, 23.496], [9.572, 7.391, 19.25], [1.697, 0.634, 21.972], [9.612, 5.881, 23.068], [1.758, 5.754, 17.829], [1.962, 7.7, 19.807], [6.946, 7.634, 21.964], [2.269, 9.49, 17.718], [3.186, 5.96, 19.4], [1.069, 5.001, 11.994], [6.543, 0.445, 14.196], [3.105, 2.38, 21.49], [8.354, 5.775, 19.336], [5.828, 2.384, 21.676], [0.596, 3.966, 18.359], [9.64, 7.516, 16.16], [3.815, 4.371, 16.042], [0.578, 5.03, 15.419], [5.795, 1.926, 12.014], [10.523, 3.551, 13.556], [2.02, 2.499, 17.542], [4.698, 0.553, 19.57], [4.776, 7.128, 12.834], [5.715, 8.529, 15.071], [3.58, 2.487, 19.297], [1.377, 10.476, 13.436], [4.989, 2.536, 14.46], [6.13, 0.628, 17.962], [4.481, 4.583, 18.861], [10.484, 8.74, 14.595], [5.856, 4.16, 17.195], [0.718, 7.862, 17.922], [8.13, 8.717, 11.612], [2.832, 6.888, 11.548], [6.204, 8.816, 12.563], [3.415, 0.37, 15.571]]}, "notes_on_the_results": {"known_limit": "Where our DFT code holds a lanthanide's 4f shell in the core, it uses pslibrary's PAW files with an added f projector. That projector was set by agreement with VASP, so a repeat in VASP isn't wholly independent. "}, "run_times": ["melt and quench of 2 cells with the learned potential PET-MAD, 64 runs (164 atoms): 2,358 to 5,002 s each on 4 vCPUs (AMD EPYC, Intel Xeon).", "r²SCAN relaxation in our DFT code, 128 runs (164 atoms): 153 to 1,364 s each on 16 vCPUs (AMD EPYC, Intel Xeon).", "HSE06 single point in our DFT code, 4 runs (164 atoms): 832 to 1,126 s each on 16 vCPUs (AMD EPYC, Intel Xeon)."]}